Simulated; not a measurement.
{"series": "About 3 foreign atoms per nm² between two crystals of Ru(0001)", "what_changes": "their element", "about": "These values are gathered from the members' own records, and the series may have further members that aren't given here. A pair of members is compared in the methods that have both. The methods disagree on it if two put it in opposite orders, each by more than any stated margin, and it's otherwise too close to tell if one is within that margin. Signs are counted likewise. A percentage is null where the mean size is within the margin. Agreement between methods doesn't show that they're right.", "quantities": [{"quantity": "the specific resistance at 300 K, in fΩ m²", "methods_and_checks": ["Landauer transmission at zero bias between perfect leads, by plane-wave DFT, with every method on one structure. The value is 1/G − (1/G₁ + 1/G₂)/2, where G₁ and G₂ are the ballistic conductances of the two leads alone. A join with foreign atoms is in the lowest form that was found with the conductors' faces free to rearrange, and not as a process would leave it. Leads of one conductor are aligned or twinned, so their clean join has no ordinary grain boundary and little or no resistance, whereas two conductors' has its own. Its values can differ twofold between nearly tied forms, or between repeats. This method missed its lab check. On sharp joins of 27 pairs of elemental metals, the main method differed from the resistances measured in cold, mostly sputtered multilayers by a factor of 1.8 on average, with 16 too high, and several off by over threefold. A magnet counted by a quarter of the sum of its two spins' resistances. Without the 4 pairs that mix most in those samples the mean factor was 1.6. Where two pairs' measurements differ by over 75%, it ordered them rightly 83% of the time. Through a layer of h-BN it was many orders of magnitude under the one measurement, whose transferred sheet may not have been in clean contact. We found no usable measurement for a conducting liner, a residue or a compound's join."], "members": [{"member": "B", "note": "It has 3.5 per nm². From the bottom up, the repeat's layers of atoms around the B are 9 Ru / 9 Ru / 2 B / 9 Ru / 9 Ru, with 2.1, 1.2, 1.2 and 2.1 Å between their mean heights. The plane there that the fewest bonds between the leads' atoms cross has 68% as many as in the lower crystal, counting a bond as fading from 2.72 to 3.04 Å. Other forms, in r²SCAN: 0.178 (0.01 J/m² higher) and 0.179 (0.01 J/m² higher).", "r²SCAN": 0.395, "PBEsol": 0.394, "LAK": 0.403}, {"member": "C", "note": "It has 3.5 per nm². From the bottom up, the repeat's layers of atoms around the C are 9 Ru / 9 Ru / 2 C / 9 Ru / 9 Ru, with 2.1, 1.2, 1.2 and 2.1 Å between their mean heights. The plane there that the fewest bonds between the leads' atoms cross has 73% as many as in the lower crystal, counting a bond as fading from 2.72 to 3.04 Å. Other forms, in r²SCAN: 0.369 (0.04 J/m² higher).", "r²SCAN": 0.407, "PBEsol": 0.406, "LAK": 0.414}, {"member": "Cl", "note": "It has 3.5 per nm². From the bottom up, the repeat's layers of atoms around the Cl are 9 Ru / 8 Ru + 1 Cl / 8 Ru + 1 Cl / 9 Ru, with 2.2, 2.1 and 2.2 Å between their mean heights. The plane there that the fewest bonds between the leads' atoms cross has 80% as many as in the lower crystal, counting a bond as fading from 2.72 to 3.04 Å. Other forms, in r²SCAN: 0.397 (0.02 J/m² higher) and 0.395 (0.02 J/m² higher).", "r²SCAN": 0.396, "PBEsol": 0.4, "LAK": 0.396}, {"member": "F", "note": "It has 3.5 per nm². From the bottom up, the repeat's layers of atoms around the F are 9 Ru / 9 Ru / 1 F / 8 Ru / 1 F / 9 Ru / 9 Ru, with 2.1, 1.1, 1.0, 1.1, 1.1 and 2.1 Å between their mean heights. The plane there that the fewest bonds between the leads' atoms cross has 89% as many as in the lower crystal, counting a bond as fading from 2.72 to 3.04 Å. Other forms, in r²SCAN: 0.282 (0.03 J/m² higher) and 0.263 (0.08 J/m² higher).", "r²SCAN": 0.219, "PBEsol": 0.22, "LAK": 0.217}, {"member": "H", "note": "It has 3.5 per nm². From the bottom up, the repeat's layers of atoms around the H are 9 Ru / 9 Ru / 1 H / 9 Ru / 9 Ru / 1 H / 9 Ru / 9 Ru, with 2.1, 1.1, 1.1, 2.1, 1.1, 1.1 and 2.1 Å between their mean heights. The plane there that the fewest bonds between the leads' atoms cross has 100% as many as in the lower crystal, counting a bond as fading from 2.72 to 3.04 Å. Other forms, in r²SCAN: 0.0335 (0.00 J/m² higher) and 0.0323 (0.00 J/m² higher).", "r²SCAN": 0.0366, "PBEsol": 0.0363, "LAK": 0.0364}, {"member": "N", "note": "It has 3.5 per nm². From the bottom up, the repeat's layers of atoms around the N are 9 Ru / 9 Ru / 2 N / 9 Ru / 9 Ru, with 2.1, 1.2, 1.2 and 2.1 Å between their mean heights. The plane there that the fewest bonds between the leads' atoms cross has 71% as many as in the lower crystal, counting a bond as fading from 2.72 to 3.04 Å. Other forms, in r²SCAN: 0.405 (0.05 J/m² higher) and 0.331 (0.14 J/m² higher).", "r²SCAN": 0.474, "PBEsol": 0.473, "LAK": 0.481}, {"member": "O", "note": "It has 3.5 per nm². From the bottom up, the repeat's layers of atoms around the O are 9 Ru / 9 Ru / 1 O / 8 Ru / 1 O / 9 Ru / 9 Ru, with 2.1, 1.0, 1.1, 1.1, 1.0 and 2.1 Å between their mean heights. The plane there that the fewest bonds between the leads' atoms cross has 89% as many as in the lower crystal, counting a bond as fading from 2.72 to 3.04 Å.", "r²SCAN": 0.195, "PBEsol": 0.198, "LAK": 0.195}, {"member": "S", "note": "It has 3.5 per nm². From the bottom up, the repeat's layers of atoms around the S are 9 Ru / 9 Ru / 8 Ru + 1 S / 8 Ru + 1 S / 9 Ru / 9 Ru, with 2.1, 2.1, 2.2, 2.1 and 2.1 Å between their mean heights. The plane there that the fewest bonds between the leads' atoms cross has 81% as many as in the lower crystal, counting a bond as fading from 2.72 to 3.04 Å. Other forms, in r²SCAN: 0.397 (0.03 J/m² higher) and 0.445 (0.04 J/m² higher).", "r²SCAN": 0.379, "PBEsol": 0.385, "LAK": 0.376}, {"member": "Si", "note": "It has 3.5 per nm². From the bottom up, the repeat's layers of atoms around the Si are 9 Ru / 7 Ru + 2 Si / 9 Ru, with 2.1 and 2.1 Å between their mean heights. The plane there that the fewest bonds between the leads' atoms cross has 78% as many as in the lower crystal, counting a bond as fading from 2.72 to 3.04 Å. Other forms, in r²SCAN: 0.39 (0.04 J/m² higher).", "r²SCAN": 0.453, "PBEsol": 0.456, "LAK": 0.453}], "agreement": {"margin": 0.02, "all methods": {"on_each_member's_sign": {"agree": 9, "disagree": 0}, "on_each_pair's_order": {"agree": 30, "disagree": 0, "too_close_to_tell": 6}}, "PBEsol against r²SCAN": {"on_each_member's_sign": {"agree": 9, "disagree": 0}, "on_each_pair's_order": {"agree": 30, "disagree": 0, "too_close_to_tell": 6}, "mean_difference": 0.00152, "mean_absolute_difference_as_percent_of_the_mean_size": 0.7, "mean_absolute_difference_in_changes_between_members_as_percent_of_their_mean_size": 1.9}, "LAK against r²SCAN": {"on_each_member's_sign": {"agree": 9, "disagree": 0}, "on_each_pair's_order": {"agree": 31, "disagree": 0, "too_close_to_tell": 5}, "mean_difference": 0.00187, "mean_absolute_difference_as_percent_of_the_mean_size": 0.9, "mean_absolute_difference_in_changes_between_members_as_percent_of_their_mean_size": 2.9}}}, {"quantity": "the least work of separation that was found, with the foreign atoms free to take either face, in J/m²", "methods_and_checks": ["Plane-wave DFT, at 0 K, with the other methods as single points. A join with foreign atoms is in the lowest form that was found with the conductors' faces free to rearrange, and not as a process would leave it. Leads of one conductor are aligned or twinned, so their clean join has no ordinary grain boundary and little or no resistance, whereas two conductors' has its own. Its values can differ twofold between nearly tied forms, or between repeats. The work of separation is the least that was found for a cut at the join, with the foreign atoms free to take any place on either face, so a fast crack may need more. The leads' atoms only relax after each such move, though that can rebuild a face. None comes from or goes to the bulk on parting, so the faces keep any vacancies of the join. Works of adhesion missed our lab check, on 12 similar pairs, nearly all with Cu. Clean cells at 0 K differed from the measurements, most of which were made hot, by 99% of their size on average (10 too high)."], "members": [{"member": "B", "note": "It has 3.5 per nm². From the bottom up, the repeat's layers of atoms around the B are 9 Ru / 9 Ru / 2 B / 9 Ru / 9 Ru, with 2.1, 1.2, 1.2 and 2.1 Å between their mean heights. The plane there that the fewest bonds between the leads' atoms cross has 68% as many as in the lower crystal, counting a bond as fading from 2.72 to 3.04 Å.", "r²SCAN": 5.25, "PBEsol": 5.67, "RPBE": 4.49}, {"member": "C", "note": "It has 3.5 per nm². From the bottom up, the repeat's layers of atoms around the C are 9 Ru / 9 Ru / 2 C / 9 Ru / 9 Ru, with 2.1, 1.2, 1.2 and 2.1 Å between their mean heights. The plane there that the fewest bonds between the leads' atoms cross has 73% as many as in the lower crystal, counting a bond as fading from 2.72 to 3.04 Å.", "r²SCAN": 4.97, "PBEsol": 5.44, "RPBE": 4.19}, {"member": "Cl", "note": "It has 3.5 per nm². From the bottom up, the repeat's layers of atoms around the Cl are 9 Ru / 8 Ru + 1 Cl / 8 Ru + 1 Cl / 9 Ru, with 2.2, 2.1 and 2.2 Å between their mean heights. The plane there that the fewest bonds between the leads' atoms cross has 80% as many as in the lower crystal, counting a bond as fading from 2.72 to 3.04 Å. On parting, 1 Ru of the leads moved by over 1 Å (up to 2.9), and the work includes whatever that rebuilding gains.", "r²SCAN": 3.23, "PBEsol": 3.78, "RPBE": 2.46}, {"member": "F", "note": "It has 3.5 per nm². From the bottom up, the repeat's layers of atoms around the F are 9 Ru / 9 Ru / 1 F / 8 Ru / 1 F / 9 Ru / 9 Ru, with 2.1, 1.1, 1.0, 1.1, 1.1 and 2.1 Å between their mean heights. The plane there that the fewest bonds between the leads' atoms cross has 89% as many as in the lower crystal, counting a bond as fading from 2.72 to 3.04 Å. On parting, 1 Ru of the leads moved by over 1 Å (up to 2.9), and the work includes whatever that rebuilding gains.", "r²SCAN": 3.69, "PBEsol": 4.01, "RPBE": 2.82}, {"member": "H", "note": "It has 3.5 per nm². From the bottom up, the repeat's layers of atoms around the H are 9 Ru / 9 Ru / 1 H / 9 Ru / 9 Ru / 1 H / 9 Ru / 9 Ru, with 2.1, 1.1, 1.1, 2.1, 1.1, 1.1 and 2.1 Å between their mean heights. The plane there that the fewest bonds between the leads' atoms cross has 100% as many as in the lower crystal, counting a bond as fading from 2.72 to 3.04 Å.", "r²SCAN": 5.11, "PBEsol": 5.52, "RPBE": 4.31}, {"member": "N", "note": "It has 3.5 per nm². From the bottom up, the repeat's layers of atoms around the N are 9 Ru / 9 Ru / 2 N / 9 Ru / 9 Ru, with 2.1, 1.2, 1.2 and 2.1 Å between their mean heights. The plane there that the fewest bonds between the leads' atoms cross has 71% as many as in the lower crystal, counting a bond as fading from 2.72 to 3.04 Å.", "r²SCAN": 4.23, "PBEsol": 4.65, "RPBE": 3.41}, {"member": "O", "note": "It has 3.5 per nm². From the bottom up, the repeat's layers of atoms around the O are 9 Ru / 9 Ru / 1 O / 8 Ru / 1 O / 9 Ru / 9 Ru, with 2.1, 1.0, 1.1, 1.1, 1.0 and 2.1 Å between their mean heights. The plane there that the fewest bonds between the leads' atoms cross has 89% as many as in the lower crystal, counting a bond as fading from 2.72 to 3.04 Å. On parting, 1 Ru of the leads moved by over 1 Å (up to 2.8), and the work includes whatever that rebuilding gains.", "r²SCAN": 4.27, "PBEsol": 4.63, "RPBE": 3.44}, {"member": "S", "note": "It has 3.5 per nm². From the bottom up, the repeat's layers of atoms around the S are 9 Ru / 9 Ru / 8 Ru + 1 S / 8 Ru + 1 S / 9 Ru / 9 Ru, with 2.1, 2.1, 2.2, 2.1 and 2.1 Å between their mean heights. The plane there that the fewest bonds between the leads' atoms cross has 81% as many as in the lower crystal, counting a bond as fading from 2.72 to 3.04 Å. On parting, 3 Ru of the leads moved by over 1 Å (up to 2.9), and the work includes whatever that rebuilding gains.", "r²SCAN": 4.16, "PBEsol": 4.66, "RPBE": 3.41}, {"member": "Si", "note": "It has 3.5 per nm². From the bottom up, the repeat's layers of atoms around the Si are 9 Ru / 7 Ru + 2 Si / 9 Ru, with 2.1 and 2.1 Å between their mean heights. The plane there that the fewest bonds between the leads' atoms cross has 78% as many as in the lower crystal, counting a bond as fading from 2.72 to 3.04 Å. On parting, 1 Ru of the leads moved by over 1 Å (up to 2.7), and the work includes whatever that rebuilding gains.", "r²SCAN": 4.98, "PBEsol": 5.35, "RPBE": 4.19}], "agreement": {"margin": 0.05, "all methods": {"on_each_member's_sign": {"agree": 9, "disagree": 0}, "on_each_pair's_order": {"agree": 32, "disagree": 0, "too_close_to_tell": 4}}, "PBEsol against r²SCAN": {"on_each_member's_sign": {"agree": 9, "disagree": 0}, "on_each_pair's_order": {"agree": 32, "disagree": 0, "too_close_to_tell": 4}, "mean_difference": 0.424, "mean_absolute_difference_as_percent_of_the_mean_size": 9.6, "mean_absolute_difference_in_changes_between_members_as_percent_of_their_mean_size": 10.5}, "RPBE against r²SCAN": {"on_each_member's_sign": {"agree": 9, "disagree": 0}, "on_each_pair's_order": {"agree": 32, "disagree": 0, "too_close_to_tell": 4}, "mean_difference": -0.797, "mean_absolute_difference_as_percent_of_the_mean_size": 18.0, "mean_absolute_difference_in_changes_between_members_as_percent_of_their_mean_size": 5.5}}}]}